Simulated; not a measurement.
{"formula": "UO2(H2AsO4)2·H2O", "space_group": "C2/c", "property": "refractive index and optical absorption", "method": {"name": "r²SCAN+rVV10 by independent particles, moved to HSE06's gap, without excitons, local fields, phonons or spin–orbit coupling", "program": "dft", "known_error": "In our tests on 54 crystals with direct gaps over 1.2 eV, it missed the refractive index measured below the gap by 3% on average, while Abbe numbers were about a quarter too high, and absorption near the edge was often only half the measured."}, "notes": ["The onsets share the error of HSE06's gap.", "Coordinates of k are in the reciprocal axes of the conventional cell.", "The remaining notes are on the crystal's structure and ground state.", "Where empty 5f levels set the gap, that in r²SCAN+rVV10 can be far narrower than a hybrid functional's, and we haven't tested it against measurement.", "With spin–orbit coupling a gap in r²SCAN+rVV10 is usually too narrow, so it needn't be nearer the real one than the gap without."], "caution": "Some of these results are doubtful; see the notes after them.", "values": {"refractive_index_at_long_wavelengths": 1.72, "electronic_permittivity": 2.96, "refractive_index_at_589_nm": 1.74, "refractive_index_at_589_nm_by_polarisation": {"along b": 1.7, "at 19° from a": 1.7, "at 16° from c": 1.82}, "birefringence_at_long_wavelengths": 0.125, "birefringence_at_589_nm": 0.122, "abbe_number": 49, "onset_of_direct_absorption_at_1_per_μm_eV": 4.89, "onset_above_band_gap_eV": 0.07, "onset_of_direct_absorption_at_10_per_μm_eV": 5.32, "direct_absorption_at_589_nm_per_μm": 0, "efficiency_of_an_ideal_solar_cell_0.5_μm_thick_by_direct_absorption_percent": 0.0}, "structure": {"cell": {"a": 13.091, "b": 8.765, "c": 8.896, "beta": 125.12}, "sites": [["U", "4e", 0, 0.1519, 0.25], ["H", "8f", 0.028, 0.1883, 0.6917], ["H", "8f", 0.0986, 0.399, 0.0815], ["H", "8f", 0.2432, 0.1081, 0.2207], ["As", "8f", 0.1861, 0.4935, 0.94], ["O", "4e", 0, 0.8758, 0.25], ["O", "8f", 0.0541, 0.1546, 0.4853], ["O", "8f", 0.0726, 0.4122, 0.9526], ["O", "8f", 0.1243, 0.364, 0.2859], ["O", "8f", 0.1998, 0.0536, 0.3488], ["O", "8f", 0.2297, 0.3515, 0.8566]], "relaxed_in": "r²SCAN+rVV10", "starting_structure": "a calculated one from the Materials Project"}, "ground_state": {"method": "r²SCAN+rVV10", "program": "dft", "energy_above_hull_meV_per_atom": 0, "magnetic_order": "none"}, "notes_on_the_results": {"notes": ["Every transition is moved up by 1.95 eV, which makes the least direct gap 4.83 eV, as in HSE06. That is also its band gap, to within 0.02 eV.", "The transition across r²SCAN+rVV10's least direct gap, at the zone-boundary point k = (1, 0, 0), is forbidden or nearly so: its Kane energy 2|p|²/m is under 0.01 eV. No transition at that point up to 3.0 eV higher has a mean Kane energy of 1 eV.", "Some polarisation reaches 1 per μm at 4.87 eV, and at 5.36 eV all of them do, a spread of 0.49 eV. The first polarisation lies along b and the last at 8° from c, 90° apart. In between, the strongest absorption falls back to 1.8 per μm, at 5.15 eV.", "Up to 12 eV, the mean ε₂, smoothed by 0.1 eV, has peaks of 1.7 at 5.8 eV and 2.9 at 9.2 eV.", "Local fields would lower the index and the absorption most for light polarised perpendicular to its chains. With an empty 5f shell, the real absorption can begin far under HSE06's gap. UO₃'s begins about 1 eV under it (Wei et al., Chem. Sci. 16, 6744, 2025), and uranyl salts absorb from 2.5 eV (Skrodzki et al., Sci. Rep. 8, 11629, 2018), though our HSE06 gives UO₂F₂ a gap of 5.0 eV. If p, d or f levels of uranium form a band edge, spin–orbit coupling mixes them, which can brighten a weak or forbidden transition, though not one that parity forbids, and can shrink the spread between polarisations. r²SCAN+rVV10 misplaces the f levels of uranium, so the transitions from or to them are unreliable.", "Spin–orbit coupling, which is left out, narrows the least direct gap by 0.26 eV, and may move the onsets by as much.", "A uranyl group also absorbs light from about 2.5 eV (Skrodzki et al., 2018, Sci. Rep. 8, 11629), by an excitation within the group, which a band gap leaves out."]}, "run_times": {"this_property": ["HSE06 single point with band energies (40 atoms, 3×3×3 k-mesh, bands at 5 k-points): 4.8 min on 16 vCPUs (AMD EPYC).", "r²SCAN+rVV10 single point with independent-particle optics, 2 runs (40 atoms, 48 k-points): 34 s (1 k-point for the optics, 81 empty bands) and 4.8 min (124 empty bands, k·p interpolation between the k-points) on 16 vCPUs (AMD EPYC).", "Together these used 2.7 vCPU-hours."]}}